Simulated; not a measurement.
{"fragment": "CH3C(CH2)(CH3)N", "formula": "C4H8N", "covered_by": "Si*, 24 in the cell, or 15.7 a nm²", "face": "TaSi₂(10-12)", "about": "Part of a network of reactions for the thermal atomic layer deposition of TaSi2 on itself. The slab was cut from the crystal at rev-vdW-DF2's lattice (a = 4.800, c = 6.586 Å), and is 7.6 Å thick, with its lowest 52% of atoms held and Si outermost. In rev-vdW-DF2 it had the lowest surface energy of 24 endings of 6 low-index faces that aren't polar, each in its smallest cell, at chemical potentials midway between those of the film's equilibria with its two neighbouring solids. In rev-vdW-DF2's tests of this slab with Cl, CO and an adatom, a finer k-mesh than the energies' moved an energy of adsorption by up to 0.009 eV (0.6%), a wider cell (where the site was the same) by 0.01 eV (0.7%), and more held layers by 0.06 eV (3.8%), where the percentages are of those energies' mean size.", "method": "Plane-wave PAW DFT in our DFT code. rev-vdW-DF2 made the structures and vibrations, from starts that learned potentials proposed, and r²SCAN+rVV10, optB88-vdW and RPBE are single points on those structures. optB88-vdW is close kin to rev-vdW-DF2, so their agreement shows little. RPBE has no dispersion, so it binds large fragments too weakly, to the slab and to each other. A star marks what is adsorbed. Energies are electronic, with no zero-point energy unless they say so. PET-MAD ran with D3 dispersion. The slab is Ta27Si60, with its lowest 45 atoms held, in a cell of 1.53 nm² by 27.5 Å, with a dipole correction. Its k-mesh is 2×2 shifted for structures and 3×3 shifted for energies, which are extrapolated from a Gaussian smearing of 0.2 eV. Each energy had a search for lower electronic states. rev-vdW-DF2's also tested for a magnet, and the other methods have spin only where it found one. In a bond or a structure the slab's atoms are marked (s) and the layer's (l), and z is from the slab's highest atom under the layer alone. Atoms count as bonded within 1.22 times the sum of their covalent radii plus 0.1 Å, and hollows of different stacking aren't told apart. Wavenumbers are with the slab held still, so by the reduced mass the stretch of a bond to one of its atoms is too low, by up to about half where that atom is much the lighter. The layer is held still too, so the stretch of a heavy atom's bond to one of its light atoms can be several times too low. The layer serves as the surface. Its atoms stay near their places in the lowest arrangement found in which all touch the slab, and none of the slab's moves by over about 1.8 Å. Each energy is taken against that layer alone. Whatever the equation names is added to the whole layer. Whether such a layer would form, or last at a process's temperature, isn't tested here.", "the_layer_alone_in_rev-vdW-DF2": {"copies_by_their_bonds": {"Si to 1 Si": 7, "Si to 1 Si and 1 Ta": 4, "Si to 2 Si and 1 Ta": 4, "Si to 3 Si and 1 Ta": 3, "no bond to the slab": 2, "Si to 1 Si and 2 Ta": 2, "Si to 3 Si and 2 Ta": 1, "Si to 2 Si and 2 Ta": 1}, "contacts_of_bonding_length_between_copies": {"Si–Si": 36}, "it_rebuilds_the_face": "It moves atoms of the slab by up to about 1.6 Å."}, "known_errors": ["Against 9 binding energies of H, O and small molecules on Ru, Rh and Ir, derived from measurements, the mean absolute error was 0.33 eV (29% of the mean size) in rev-vdW-DF2, 0.49 (43%) in r²SCAN+rVV10, 0.33 (29%) in optB88-vdW and 0.29 (25%) in RPBE. In rev-vdW-DF2, all of them were too strong. RPBE's error is mostly that of NH₃ and two alkanes, which it binds too weakly or not at all. In rev-vdW-DF2, 7 differences between them of over 0.2 eV (0.61 on average) were 25% off, and 100% had the right sign. So rev-vdW-DF2 missed our pass mark (0.2 eV and 25%, with differences under 50% off and 85% right in sign). Trends between faces are barely tested. No measured case had a halogen, a precursor or a large ligand, or was on Mo or a compound.", "That check is of clean faces. Among spectators only two values were checked, water's binding among O on Ru and CO's barrier to burning among O on Rh (with 0.44 of a layer, against the measured 0.5), and the mean absolute error was 0.18 eV (20% of the mean size) in rev-vdW-DF2, 0.33 (37%) in r²SCAN+rVV10, 0.18 (21%) in optB88-vdW and 0.27 (30%) in RPBE. These are too few for a pass.", "A lower arrangement may exist. A fragment that is no step's reactant has seldom had such a start.", "Of 161 random states and tops on covered faces, a search twice as long from another seed found one lower by over 0.1 eV for 29 (18%), by 1.12 eV at most, and only a higher one for 25. It found one for 1 of the 2 that had none.", "In 14 random cases with no spin in the narrower cells, VASP's r²SCAN+rVV10 gave the saddles' heights over their two ends within 0.008 eV of this program's on average (1.0% of their mean size), and 0.04 eV at worst."], "search": "The learned potential PET-MAD relaxed 112 starts, and then 96 changes to the lowest. Another learned potential relaxed the lowest again, with more starts. DFT relaxed 3 of the proposed structures.", "reaction": "4 CH4(g) + NH3(g) → CH3C(CH2)(CH3)N* + 5.5 H2(g)", "its_energy_eV": {"covered": {"rev-vdW-DF2": 1.53, "r²SCAN+rVV10": 1.76, "optB88-vdW": 1.38, "RPBE": 3.18, "range": "1.80 eV, 92% of their mean size (0.38 eV without RPBE)", "signs": "agree"}, "clean": {"rev-vdW-DF2": 1.55, "r²SCAN+rVV10": 1.85, "optB88-vdW": 1.45, "RPBE": 3.51}}, "rise_from_the_clean_face_eV": {"rev-vdW-DF2": -0.02, "r²SCAN+rVV10": -0.09, "optB88-vdW": -0.07, "RPBE": -0.33, "range": "0.31 eV, 243% of their mean size (0.07 eV without RPBE)", "signs": "too near zero to tell"}, "in_rev-vdW-DF2": {"bonded": "C to 1 Si; N to 2 Si", "bonded_on_the_clean_face": "C to 1 Si; N to 2 Si and 1 Ta", "bonds_to_the_slab_Å": {"C1–Si(l)": [1.93], "N13–Si(l)": [1.74, 1.8]}, "own_bonds_Å": {"C1–C4": 1.57, "C4–C5": 1.53, "C4–C9": 1.53, "C4–N13": 1.49}, "bader_charge_e": -2.06, "bader_charges_e": {"C1": -0.64, "C4": 0.36, "C5": 0.03, "C9": 0.02, "N13": -1.83}, "work_function_eV": {"the_layer_alone": 4.69, "with_it": 4.33}, "structure_Å": "C1 0.00 0.00 3.65; H2 0.62 0.23 4.53; H3 0.46 -0.87 3.15; C4 -1.46 -0.37 4.10; C5 -1.86 0.52 5.28; H6 -2.89 0.30 5.59; H7 -1.19 0.36 6.14; H8 -1.82 1.59 5.00; C9 -1.51 -1.84 4.50; H10 -0.80 -2.05 5.32; H11 -2.52 -2.12 4.85; H12 -1.24 -2.49 3.65; N13 -2.44 -0.14 3.00; Si(l) 0.03 1.41 2.33; Si(l) -2.27 1.34 1.99; Si(l) -3.36 -1.16 1.93"}, "doubts": ["Some of these results are doubtful; see the notes after them."], "notes_on_the_results": {"doubts": ["The layer itself may not last. In rev-vdW-DF2 a structure of it in which a copy rose out of contact with the slab lay 0.34 eV lower, and was set aside."]}, "run_times": ["a search for a fragment's layers with the learned potential PET-MAD (120 atoms): 3,167 s on 16 vCPUs (AMD EPYC).", "anneals by molecular dynamics, and relaxations with a learned potential, and not DFT (111 atoms): 125 s on one shared H100.", "relaxations with a learned potential, and not DFT, 2 runs (111 to 124 atoms): 2 to 34 s each on one shared H100.", "rev-vdW-DF2 relaxation of a slab in our DFT code, 8 runs (111 to 124 atoms): 98 to 411 s each on 16 vCPUs (AMD EPYC, Intel Xeon).", "rev-vdW-DF2 single point on a slab in our DFT code, with a search for lower electronic states, 4 runs (111 to 124 atoms): 49 to 879 s each on 16 vCPUs (AMD EPYC, Intel Xeon).", "a search for a fragment's poses with the learned potential PET-MAD (124 atoms): 1,371 s on 16 vCPUs (Intel Xeon).", "r²SCAN+rVV10 single point on a slab in our DFT code, with a search for lower electronic states, 2 runs (111 to 124 atoms): 284 to 335 s each on 16 vCPUs (AMD EPYC).", "optB88-vdW single point on a slab in our DFT code, with a search for lower electronic states, 2 runs (111 to 124 atoms): 129 to 212 s each on 16 vCPUs (Intel Xeon).", "RPBE single point on a slab in our DFT code, with a search for lower electronic states, 2 runs (111 to 124 atoms): 122 to 251 s each on 16 vCPUs (AMD EPYC, Intel Xeon).", "rev-vdW-DF2 force constants of an adsorbate by finite differences in our DFT code, 3 runs (124 atoms): 653 to 2,318 s each on 16 vCPUs (AMD EPYC, Intel Xeon)."]}